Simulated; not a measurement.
{"formula": "La2NiPt3In2", "space_group": "P3m1", "property": "Bader charges", "method": {"name": "r²SCAN, with Bader's analysis of the density", "program": "our DFT code", "known_error": "In our tests on over 100 crystals, our DFT code's and VASP's mean charges of an element differed by 0.01 e in the median, and by about 0.3 e at most, in perchlorates, where our DFT code's match a calculation with all the electrons."}, "notes": ["Sites are numbered by element in the order of the structure's list, and are given only where an element's atoms differ by 0.05 e or more.", "A Bader charge is not an oxidation state: in a salt it's usually smaller, and in an alloy it also counts how the atoms share the space.", "Our own script averages the atoms' charges, and gives any maximum of the density on a bond between two like atoms of a non-metal or metalloid to those atoms.", "Electrons between the atoms, as in an electride, count as an atom's unless the density has a maximum there.", "The values leave out spin–orbit coupling."], "values": {"mean_charges_e": {"La": 1.59, "Ni": -0.37, "Pt": -1.23, "In": 0.43}, "charges_of_unlike_sites_e": {"Pt1": -1.24, "Pt2": -1.27, "Pt3": -1.17, "In1": 0.28, "In2": 0.59}, "mean_basin_volumes_Å3": {"La": 21.4, "Ni": 16.5, "Pt": 25.0, "In": 20.0}}, "structure": {"cell": {"a": 4.59, "c": 9.545}, "sites": [["La", "1a", 0, 0, 0], ["La", "1b", "1/3", "2/3", 0.502], ["Ni", "1a", 0, 0, 0.2995], ["Pt", "1a", 0, 0, 0.6649], ["Pt", "1b", "1/3", "2/3", 0.1895], ["Pt", "1b", "1/3", "2/3", 0.8296], ["In", "1c", "2/3", "1/3", 0.2564], ["In", "1c", "2/3", "1/3", 0.7493]], "relaxed_in": "r²SCAN", "starting_structure": "a calculated one from the Open Quantum Materials Database"}, "ground_state": {"method": "r²SCAN", "program": "our DFT code", "energy_above_hull_meV_per_atom": 76, "magnetic_order": "none"}, "run_times": {"this_property": ["Our DFT code, r²SCAN single point with Bader charges (8 atoms, 576 k-points): 38 s on 4 vCPUs (AMD EPYC)."]}}